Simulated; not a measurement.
{"material": "amorphous Hf₀.₈Pr₀.₂O₁.₉ on GaN", "family": "amorphous insulators on GaN and silicon carbide", "design": {"channel": "GaN", "host": "Hf", "guest": "Pr", "share": 0.2, "nitrogen": 0}, "what": "one periodic stack of amorphous Hf₀.₈Pr₀.₂O₁.₉ and GaN(0001), with two interfaces", "formula": "Ga120Hf32Pr8H18N120O85", "method": "Quenched from the melt with the learned potential PET-MAD, and partly relaxed in r²SCAN (our DFT code) with the channel's inner planes held. The barriers use this stack's line-up, HSE06 edges for the channel, and dielectric-dependent PBE0 edges for the vibrating glass. The channel is two mirrored halves, whose backs are capped with hydrogen and face each other across a gap.", "check_against_measurements": {"summary": "Barriers for holes were compared with 18 photoemission values from three groups, mostly of simple oxides on GaN. A change of insulator within one group's values was 0.63 eV off, against 1.03 eV for predicting no change, but among the metal oxides alone it was hardly better than predicting no change. Barriers for electrons failed the same check (1.6 eV off, no better than no change), and oxynitrides, the interface's own dipole and the other properties are unchecked.", "properties": {"barrier for holes": {"bar": "missed, with an error in a change of 0.63 eV, where 0.5 was allowed and predicting no change gives 1.03", "least_change_taken_as_resolved": "0.65 eV"}}, "failed": {"barrier for electrons": "an error in a change of 1.63 eV, against a bar of 0.50 and 1.60 for predicting no change"}}, "known_limit": "Against 12 measured cases on GaN and SiC, ten of this method's conduction edges were within about 0.8 eV, as often high as low. MgO's was about 3 eV too low, and that of an oxide of Al and Ti 1.5 eV too high. So a change in the barrier for electrons between insulators was no better than predicting none. Where our DFT code holds a lanthanide's 4f shell in the core, it uses pslibrary's PAW files with an added f projector. That projector was set by agreement with VASP, so a repeat in VASP isn't wholly independent.", "caveats": ["The learned potential treated Pr as La. DFT has Pr with its 4f shell in the core, so the edges leave out any 4f levels.", "By our own rule, a cell is partly crystallised if its cations' strongest Bragg peak is over half a perfect crystal's. Glassy ones have 0.15 to 0.4 of it, and some lie between.", "The hybrid's gaps of these glasses can miss those of real films by about 2 eV either way. Silica's is 9.9 eV against a measured 8.9 (Afanas'ev and Stesmans, 2000), and MgO's barriers on GaN are 2.3 eV for holes and 0.1 for electrons, against a measured 1.2 and 2.8 (Supardan and colleagues, 2019)."], "against_photoemission": "This very pair wasn't compared. In the check's HfO₂ on GaN, the barrier for holes is 0.31 eV above the median of 2 series of measurements (whose values span 1.3 eV). This design may miss by another amount.", "quench_ps": 13.8, "partly_crystallised": false, "strongest_bragg_peak_of_the_cations": 0.312, "barriers_ev": {"electrons": 2.388, "holes": 0.558}, "r2scan_gap_at_one_k_point_ev": 2.354, "largest_force_left_ev_angstrom": 0.127, "structure_from_learned_potential": {"lattice_angstrom": [[9.567, 5.524, 0.0], [-9.567, 5.524, 0.0], [0.0, 0.0, 47.379]], "sites_fractional": [["Ga", 0.9976, 0.4985, 0.5854], ["Ga", 0.1702, 0.8381, 0.5861], ["Ga", 0.0057, 0.01, 0.5933], ["Ga", 0.1717, 0.3354, 0.594], ["Ga", 0.341, 0.671, 0.5934], ["Ga", 0.3366, 0.1689, 0.5937], ["Ga", 0.4986, 0.5008, 0.5915], ["Ga", 0.6702, 0.8388, 0.5911], ["Ga", 0.504, 0.0025, 0.5917], ["Ga", 0.6742, 0.3356, 0.5929], ["Ga", 0.8375, 0.6695, 0.5933], ["Ga", 0.8312, 0.1635, 0.5914], ["N", 0.1688, 0.6681, 0.5799], ["N", 0.3363, 0.0028, 0.5783], ["N", 0.172, 0.1718, 0.5786], ["N", 0.3321, 0.5025, 0.5784], ["N", 0.5017, 0.8343, 0.5778], ["N", 0.5053, 0.3349, 0.58], ["N", 0.6709, 0.669, 0.5791], ["N", 0.8381, 0.0013, 0.5777], ["N", 0.668, 0.1683, 0.5777], ["N", 0.8366, 0.5067, 0.5774], ["N", 0.0028, 0.8386, 0.5799], ["N", 0.0026, 0.3338, 0.5794], ["Ga", 0.1688, 0.667, 0.5362], ["Ga", 0.3358, 0.0027, 0.5367], ["Ga", 0.1676, 0.1674, 0.5378], ["Ga", 0.3329, 0.4999, 0.5375], ["Ga", 0.5005, 0.8335, 0.5372], ["Ga", 0.5006, 0.3333, 0.5381], ["Ga", 0.6669, 0.667, 0.5377], ["Ga", 0.8338, 0.9998, 0.5371], ["Ga", 0.6669, 0.167, 0.5371], ["Ga", 0.8315, 0.5006, 0.5363], ["Ga", 0.9983, 0.8342, 0.5372], ["Ga", 0.0007, 0.3311, 0.537], ["N", 0.0, 0.5, 0.5239], ["N", 0.1667, 0.8333, 0.5239], ["N", 0.0, 0.0, 0.5239], ["N", 0.1667, 0.3333, 0.5239], ["N", 0.3333, 0.6667, 0.5239], ["N", 0.3333, 0.1667, 0.5239], ["N", 0.5, 0.5, 0.5239], ["N", 0.6667, 0.8333, 0.5239], ["N", 0.5, 0.0, 0.5239], ["N", 0.6667, 0.3333, 0.5239], ["N", 0.8333, 0.6667, 0.5239], ["N", 0.8333, 0.1667, 0.5239], ["Ga", 0.0, 0.5, 0.4826], ["Ga", 0.1667, 0.8333, 0.4826], ["Ga", 0.0, 0.0, 0.4826], ["Ga", 0.1667, 0.3333, 0.4826], ["Ga", 0.3333, 0.6667, 0.4826], ["Ga", 0.3333, 0.1667, 0.4826], ["Ga", 0.5, 0.5, 0.4826], ["Ga", 0.6667, 0.8333, 0.4826], ["Ga", 0.5, 0.0, 0.4826], ["Ga", 0.6667, 0.3333, 0.4826], ["Ga", 0.8333, 0.6667, 0.4826], ["Ga", 0.8333, 0.1667, 0.4826], ["N", 0.1667, 0.6667, 0.469], ["N", 0.3333, 1.0, 0.469], ["N", 0.1667, 0.1667, 0.469], ["N", 0.3333, 0.5, 0.469], ["N", 0.5, 0.8333, 0.469], ["N", 0.5, 0.3333, 0.469], ["N", 0.6667, 0.6667, 0.469], ["N", 0.8333, 1.0, 0.469], ["N", 0.6667, 0.1667, 0.469], ["N", 0.8333, 0.5, 0.469], ["N", 0.0, 0.8333, 0.469], ["N", 1.0, 0.3333, 0.469], ["Ga", 0.1667, 0.6667, 0.4277], ["Ga", 0.3333, 1.0, 0.4277], ["Ga", 0.1667, 0.1667, 0.4277], ["Ga", 0.3333, 0.5, 0.4277], ["Ga", 0.5, 0.8333, 0.4277], ["Ga", 0.5, 0.3333, 0.4277], ["Ga", 0.6667, 0.6667, 0.4277], ["Ga", 0.8333, 1.0, 0.4277], ["Ga", 0.6667, 0.1667, 0.4277], ["Ga", 0.8333, 0.5, 0.4277], ["Ga", 0.0, 0.8333, 0.4277], ["Ga", 1.0, 0.3333, 0.4277], ["N", 0.0, 0.5, 0.4142], ["N", 0.1667, 0.8333, 0.4142], ["N", 0.0, 0.0, 0.4142], ["N", 0.1667, 0.3333, 0.4142], ["N", 0.3333, 0.6667, 0.4142], ["N", 0.3333, 0.1667, 0.4142], ["N", 0.5, 0.5, 0.4142], ["N", 0.6667, 0.8333, 0.4142], ["N", 0.5, 0.0, 0.4142], ["N", 0.6667, 0.3333, 0.4142], ["N", 0.8333, 0.6667, 0.4142], ["N", 0.8333, 0.1667, 0.4142], ["Ga", 0.0, 0.5, 0.3729], ["Ga", 0.1667, 0.8333, 0.3729], ["Ga", 0.0, 0.0, 0.3729], ["Ga", 0.1667, 0.3333, 0.3729], ["Ga", 0.3333, 0.6667, 0.3729], ["Ga", 0.3333, 0.1667, 0.3729], ["Ga", 0.5, 0.5, 0.3729], ["Ga", 0.6667, 0.8333, 0.3729], ["Ga", 0.5, 0.0, 0.3729], ["Ga", 0.6667, 0.3333, 0.3729], ["Ga", 0.8333, 0.6667, 0.3729], ["Ga", 0.8333, 0.1667, 0.3729], ["N", 0.1667, 0.6667, 0.3594], ["N", 0.3333, 1.0, 0.3594], ["N", 0.1667, 0.1667, 0.3594], ["N", 0.3333, 0.5, 0.3594], ["N", 0.5, 0.8333, 0.3594], ["N", 0.5, 0.3333, 0.3594], ["N", 0.6667, 0.6667, 0.3594], ["N", 0.8333, 1.0, 0.3594], ["N", 0.6667, 0.1667, 0.3594], ["N", 0.8333, 0.5, 0.3594], ["N", 0.0, 0.8333, 0.3594], ["N", 1.0, 0.3333, 0.3594], ["H", 0.3333, 1.0, 0.3379], ["H", 0.1667, 0.1667, 0.3379], ["H", 0.3333, 0.5, 0.3379], ["H", 0.5, 0.8333, 0.3379], ["H", 0.6667, 0.6667, 0.3379], ["H", 0.6667, 0.1667, 0.3379], ["H", 0.8333, 0.5, 0.3379], ["H", 0.0, 0.8333, 0.3379], ["H", 1.0, 0.3333, 0.3379], ["Ga", 0.994, 0.4992, 0.9991], ["Ga", 0.1564, 0.8301, 0.0029], ["Ga", 0.998, 0.9961, 0.9998], ["Ga", 0.1559, 0.327, 0.999], ["Ga", 0.3243, 0.6598, 0.0026], ["Ga", 0.3289, 0.17, 0.0001], ["Ga", 0.493, 0.5011, 0.9987], ["Ga", 0.6646, 0.8366, 0.9993], ["Ga", 0.4928, 0.999, 0.003], ["Ga", 0.6597, 0.3357, 0.0006], ["Ga", 0.8276, 0.6652, 0.9999], ["Ga", 0.8246, 0.1683, 0.0002], ["N", 0.1597, 0.6639, 0.0146], ["N", 0.3258, 0.0004, 0.014], ["N", 0.16, 0.1646, 0.0135], ["N", 0.3254, 0.4934, 0.0134], ["N", 0.4949, 0.8309, 0.0134], ["N", 0.4965, 0.338, 0.0138], ["N", 0.6605, 0.6668, 0.0127], ["N", 0.8317, 0.0027, 0.0126], ["N", 0.6585, 0.1678, 0.0141], ["N", 0.8273, 0.4993, 0.0136], ["N", 0.9906, 0.8294, 0.0147], ["N", 0.9929, 0.3324, 0.0131], ["Ga", 0.1651, 0.6656, 0.0554], ["Ga", 0.3323, 0.0007, 0.0553], ["Ga", 0.1658, 0.1666, 0.0546], ["Ga", 0.3326, 0.4981, 0.0548], ["Ga", 0.5001, 0.8328, 0.0551], ["Ga", 0.5, 0.3344, 0.0548], ["Ga", 0.6658, 0.6663, 0.0543], ["Ga", 0.8336, 0.0005, 0.0543], ["Ga", 0.6665, 0.1677, 0.0553], ["Ga", 0.833, 0.5002, 0.0547], ["Ga", 0.9981, 0.8328, 0.0554], ["Ga", 0.9996, 0.3336, 0.0544], ["N", 0.0, 0.5, 0.0683], ["N", 0.1667, 0.8333, 0.0683], ["N", 0.0, 0.0, 0.0683], ["N", 0.1667, 0.3333, 0.0683], ["N", 0.3333, 0.6667, 0.0683], ["N", 0.3333, 0.1667, 0.0683], ["N", 0.5, 0.5, 0.0683], ["N", 0.6667, 0.8333, 0.0683], ["N", 0.5, 0.0, 0.0683], ["N", 0.6667, 0.3333, 0.0683], ["N", 0.8333, 0.6667, 0.0683], ["N", 0.8333, 0.1667, 0.0683], ["Ga", 0.0, 0.5, 0.1096], ["Ga", 0.1667, 0.8333, 0.1096], ["Ga", 0.0, 0.0, 0.1096], ["Ga", 0.1667, 0.3333, 0.1096], ["Ga", 0.3333, 0.6667, 0.1096], ["Ga", 0.3333, 0.1667, 0.1096], ["Ga", 0.5, 0.5, 0.1096], ["Ga", 0.6667, 0.8333, 0.1096], ["Ga", 0.5, 0.0, 0.1096], ["Ga", 0.6667, 0.3333, 0.1096], ["Ga", 0.8333, 0.6667, 0.1096], ["Ga", 0.8333, 0.1667, 0.1096], ["N", 0.1667, 0.6667, 0.1231], ["N", 0.3333, 1.0, 0.1231], ["N", 0.1667, 0.1667, 0.1231], ["N", 0.3333, 0.5, 0.1231], ["N", 0.5, 0.8333, 0.1231], ["N", 0.5, 0.3333, 0.1231], ["N", 0.6667, 0.6667, 0.1231], ["N", 0.8333, 1.0, 0.1231], ["N", 0.6667, 0.1667, 0.1231], ["N", 0.8333, 0.5, 0.1231], ["N", 0.0, 0.8333, 0.1231], ["N", 1.0, 0.3333, 0.1231], ["Ga", 0.1667, 0.6667, 0.1644], ["Ga", 0.3333, 1.0, 0.1644], ["Ga", 0.1667, 0.1667, 0.1644], ["Ga", 0.3333, 0.5, 0.1644], ["Ga", 0.5, 0.8333, 0.1644], ["Ga", 0.5, 0.3333, 0.1644], ["Ga", 0.6667, 0.6667, 0.1644], ["Ga", 0.8333, 1.0, 0.1644], ["Ga", 0.6667, 0.1667, 0.1644], ["Ga", 0.8333, 0.5, 0.1644], ["Ga", 0.0, 0.8333, 0.1644], ["Ga", 1.0, 0.3333, 0.1644], ["N", 0.0, 0.5, 0.178], ["N", 0.1667, 0.8333, 0.178], ["N", 0.0, 0.0, 0.178], ["N", 0.1667, 0.3333, 0.178], ["N", 0.3333, 0.6667, 0.178], ["N", 0.3333, 0.1667, 0.178], ["N", 0.5, 0.5, 0.178], ["N", 0.6667, 0.8333, 0.178], ["N", 0.5, 0.0, 0.178], ["N", 0.6667, 0.3333, 0.178], ["N", 0.8333, 0.6667, 0.178], ["N", 0.8333, 0.1667, 0.178], ["Ga", 0.0, 0.5, 0.2193], ["Ga", 0.1667, 0.8333, 0.2193], ["Ga", 0.0, 0.0, 0.2193], ["Ga", 0.1667, 0.3333, 0.2193], ["Ga", 0.3333, 0.6667, 0.2193], ["Ga", 0.3333, 0.1667, 0.2193], ["Ga", 0.5, 0.5, 0.2193], ["Ga", 0.6667, 0.8333, 0.2193], ["Ga", 0.5, 0.0, 0.2193], ["Ga", 0.6667, 0.3333, 0.2193], ["Ga", 0.8333, 0.6667, 0.2193], ["Ga", 0.8333, 0.1667, 0.2193], ["N", 0.1667, 0.6667, 0.2328], ["N", 0.3333, 1.0, 0.2328], ["N", 0.1667, 0.1667, 0.2328], ["N", 0.3333, 0.5, 0.2328], ["N", 0.5, 0.8333, 0.2328], ["N", 0.5, 0.3333, 0.2328], ["N", 0.6667, 0.6667, 0.2328], ["N", 0.8333, 1.0, 0.2328], ["N", 0.6667, 0.1667, 0.2328], ["N", 0.8333, 0.5, 0.2328], ["N", 0.0, 0.8333, 0.2328], ["N", 1.0, 0.3333, 0.2328], ["H", 0.3333, 1.0, 0.2543], ["H", 0.1667, 0.1667, 0.2543], ["H", 0.3333, 0.5, 0.2543], ["H", 0.5, 0.8333, 0.2543], ["H", 0.6667, 0.6667, 0.2543], ["H", 0.6667, 0.1667, 0.2543], ["H", 0.8333, 0.5, 0.2543], ["H", 0.0, 0.8333, 0.2543], ["H", 1.0, 0.3333, 0.2543], ["Hf", 0.6609, 0.6653, 0.6506], ["O", 0.7843, 0.1569, 0.9618], ["Hf", 0.4664, 0.3337, 0.9336], ["O", 0.6486, 0.0345, 0.9094], ["Hf", 0.5098, 0.862, 0.6556], ["O", 0.2894, 0.2275, 0.7558], ["O", 0.0644, 0.2547, 0.7328], ["Hf", 0.4116, 0.4385, 0.7639], ["O", 0.1377, 0.3272, 0.96], ["O", 0.6096, 0.1909, 0.6812], ["O", 0.0181, 0.0389, 0.6316], ["O", 0.5066, 0.1276, 0.7351], ["Pr", 0.745, 0.672, 0.8691], ["Hf", 0.5182, 0.8459, 0.8834], ["Pr", 0.6877, 0.7112, 0.7203], ["Hf", 0.7783, 0.0122, 0.8206], ["Hf", 0.53, 0.3469, 0.8347], ["O", 0.9247, 0.161, 0.8888], ["Hf", 0.2933, 0.0358, 0.8854], ["O", 0.3532, 0.7813, 0.7505], ["O", 0.9465, 0.2426, 0.6756], ["O", 0.6056, 0.7353, 0.8987], ["O", 0.4879, 0.5211, 0.9579], ["O", 0.8386, 0.6683, 0.6324], ["O", 0.6807, 0.843, 0.9604], ["O", 0.082, 0.5779, 0.7348], ["O", 0.5229, 0.475, 0.73], ["O", 0.1475, 0.8186, 0.9639], ["O", 0.4177, 0.9598, 0.8688], ["O", 0.8972, 0.6934, 0.7107], ["O", 0.2249, 0.8674, 0.9142], ["O", 0.5564, 0.6616, 0.766], ["Hf", 0.9982, 0.3671, 0.7099], ["O", 0.7387, 0.4968, 0.8259], ["Hf", 0.8747, 0.4181, 0.8241], ["O", 0.4901, 0.5235, 0.6294], ["O", 0.1933, 0.8683, 0.7269], ["O", 0.8069, 0.2375, 0.7246], ["Hf", 0.4144, 0.582, 0.8323], ["O", 0.3486, 0.2123, 0.9632], ["Hf", 0.7179, 0.6911, 0.7975], ["O", 0.7478, 0.3579, 0.6278], ["O", 0.468, 0.1672, 0.9148], ["Hf", 0.6707, 0.6915, 0.9363], ["O", 0.4983, 0.9898, 0.6293], ["O", 0.0363, 0.9562, 0.7505], ["O", 0.6328, 0.7472, 0.8339], ["O", 0.8182, 0.6579, 0.9601], ["O", 0.2718, 0.1294, 0.6963], ["O", 0.6741, 0.8464, 0.6304], ["Pr", 0.1558, 0.263, 0.8716], ["Hf", 0.6266, 0.0713, 0.7145], ["O", 0.9683, 0.4991, 0.9612], ["Hf", 0.3173, 0.514, 0.6592], ["O", 0.331, 0.3663, 0.9123], ["O", 0.8097, 0.6715, 0.7639], ["O", 0.3218, 0.1508, 0.6317], ["Hf", 0.1283, 0.1185, 0.7244], ["Hf", 0.8334, 0.5015, 0.9355], ["O", 0.9294, 0.386, 0.8615], ["O", 0.679, 0.5418, 0.6789], ["O", 0.2983, 0.6456, 0.9635], ["O", 0.1993, 0.5334, 0.6893], ["Hf", 0.903, 0.6221, 0.6727], ["Hf", 0.0851, 0.8114, 0.8237], ["O", 0.2318, 0.3966, 0.8302], ["O", 0.748, 0.8878, 0.7873], ["O", 0.4867, 0.2014, 0.8045], ["Hf", 0.3162, 0.8215, 0.9457], ["O", 0.1894, 0.3422, 0.6328], ["Hf", 0.0432, 0.8635, 0.9304], ["O", 0.3707, 0.7454, 0.9133], ["Hf", 0.8686, 0.0236, 0.6602], ["Hf", 0.2298, 0.7356, 0.705], ["O", 0.0336, 0.6229, 0.836], ["Hf", 0.6265, 0.1544, 0.9385], ["Pr", 0.3333, 0.0287, 0.7655], ["O", 0.4209, 0.8753, 0.691], ["O", 0.657, 0.5109, 0.9162], ["Pr", 0.5037, 0.3052, 0.699], ["O", 0.5084, 0.4789, 0.8025], ["O", 0.347, 0.6827, 0.6323], ["O", 0.7954, 0.8284, 0.6763], ["O", 0.5125, 0.4946, 0.8575], ["O", 0.6479, 0.3352, 0.96], ["O", 0.8916, 0.7854, 0.8227], ["O", 0.0087, 0.9769, 0.9612], ["Hf", 0.5332, 0.8285, 0.7715], ["O", 0.6341, 0.9122, 0.735], ["O", 0.3699, 0.6865, 0.8601], ["Pr", 0.8936, 0.0633, 0.9332], ["O", 0.0305, 0.0716, 0.6862], ["O", 0.6901, 0.0141, 0.6759], ["O", 0.5067, 0.6761, 0.6748], ["O", 0.8542, 0.828, 0.9149], ["O", 0.1084, 0.7276, 0.6734], ["O", 0.1346, 0.8755, 0.8629], ["Pr", 0.1385, 0.6404, 0.8807], ["Hf", 0.4927, 0.0512, 0.8295], ["O", 0.1515, 0.4572, 0.9029], ["O", 0.368, 0.6828, 0.8005], ["O", 0.9812, 0.0996, 0.8269], ["O", 0.4771, 0.9904, 0.9628], ["O", 0.829, 0.2138, 0.8119], ["O", 0.9622, 0.6557, 0.9099], ["O", 0.3364, 0.3633, 0.6768], ["O", 0.2954, 0.9432, 0.8142], ["O", 0.6409, 0.2453, 0.8504], ["O", 0.8894, 0.441, 0.6805], ["Hf", 0.7772, 0.2533, 0.658], ["O", 0.7733, 0.3152, 0.9128], ["Hf", 0.7751, 0.2058, 0.8782], ["Hf", 0.1952, 0.6193, 0.7736], ["Hf", 0.0054, 0.7611, 0.7463], ["O", 0.2497, 0.4677, 0.7655], ["O", 0.3539, 0.1952, 0.8579], ["O", 0.1331, 0.0443, 0.9066], ["Pr", 0.06, 0.2701, 0.7906], ["Hf", 0.2655, 0.4782, 0.9355], ["O", 0.0225, 0.4602, 0.7936], ["Hf", 0.2034, 0.1781, 0.658], ["O", 0.5719, 0.9804, 0.8004], ["O", 0.1059, 0.7491, 0.7818], ["O", 0.6668, 0.0093, 0.8551], ["O", 0.8245, 0.1419, 0.6291]]}, "structure_after_r2scan": {"lattice_angstrom": [[9.567, 5.524, 0.0], [-9.567, 5.524, 0.0], [0.0, 0.0, 47.379]], "sites_fractional": [["Ga", 0.9807, 0.4853, 0.5921], ["Ga", 0.1695, 0.8337, 0.587], ["Ga", 0.0083, 0.0096, 0.5935], ["Ga", 0.1724, 0.3351, 0.5942], ["Ga", 0.3388, 0.6685, 0.5939], ["Ga", 0.3387, 0.1677, 0.594], ["Ga", 0.5005, 0.5003, 0.5916], ["Ga", 0.6706, 0.8372, 0.5912], ["Ga", 0.5041, 0.0007, 0.5921], ["Ga", 0.6848, 0.3396, 0.5918], ["Ga", 0.8384, 0.6702, 0.5923], ["Ga", 0.8352, 0.1622, 0.5919], ["N", 0.1612, 0.6595, 0.5818], ["N", 0.3361, 0.0, 0.5786], ["N", 0.1747, 0.1718, 0.5788], ["N", 0.334, 0.5018, 0.5786], ["N", 0.5013, 0.8326, 0.578], ["N", 0.5095, 0.3341, 0.5805], ["N", 0.671, 0.6688, 0.5787], ["N", 0.8395, 0.9995, 0.5778], ["N", 0.6703, 0.1672, 0.5782], ["N", 0.8363, 0.5097, 0.5759], ["N", 0.0047, 0.8392, 0.5795], ["N", 0.0036, 0.3329, 0.5795], ["Ga", 0.166, 0.6639, 0.5378], ["Ga", 0.3353, 0.002, 0.5371], ["Ga", 0.1678, 0.1678, 0.538], ["Ga", 0.3328, 0.4997, 0.5378], ["Ga", 0.5003, 0.8331, 0.5374], ["Ga", 0.5016, 0.3334, 0.5384], ["Ga", 0.6671, 0.667, 0.5377], ["Ga", 0.8342, 0.9999, 0.5373], ["Ga", 0.6672, 0.1667, 0.5374], ["Ga", 0.8334, 0.5013, 0.5361], ["Ga", 0.9989, 0.8344, 0.5374], ["Ga", 0.0012, 0.3329, 0.5379], ["N", 0.0, 0.5, 0.5239], ["N", 0.1667, 0.8333, 0.5239], ["N", 0.0, 0.0, 0.5239], ["N", 0.1667, 0.3333, 0.5239], ["N", 0.3333, 0.6667, 0.5239], ["N", 0.3333, 0.1667, 0.5239], ["N", 0.5, 0.5, 0.5239], ["N", 0.6667, 0.8333, 0.5239], ["N", 0.5, 0.0, 0.5239], ["N", 0.6667, 0.3333, 0.5239], ["N", 0.8333, 0.6667, 0.5239], ["N", 0.8333, 0.1667, 0.5239], ["Ga", 0.0, 0.5, 0.4826], ["Ga", 0.1667, 0.8333, 0.4826], ["Ga", 0.0, 0.0, 0.4826], ["Ga", 0.1667, 0.3333, 0.4826], ["Ga", 0.3333, 0.6667, 0.4826], ["Ga", 0.3333, 0.1667, 0.4826], ["Ga", 0.5, 0.5, 0.4826], ["Ga", 0.6667, 0.8333, 0.4826], ["Ga", 0.5, 0.0, 0.4826], ["Ga", 0.6667, 0.3333, 0.4826], ["Ga", 0.8333, 0.6667, 0.4826], ["Ga", 0.8333, 0.1667, 0.4826], ["N", 0.1667, 0.6667, 0.469], ["N", 0.3333, 1.0, 0.469], ["N", 0.1667, 0.1667, 0.469], ["N", 0.3333, 0.5, 0.469], ["N", 0.5, 0.8333, 0.469], ["N", 0.5, 0.3333, 0.469], ["N", 0.6667, 0.6667, 0.469], ["N", 0.8333, 1.0, 0.469], ["N", 0.6667, 0.1667, 0.469], ["N", 0.8333, 0.5, 0.469], ["N", 0.0, 0.8333, 0.469], ["N", 1.0, 0.3333, 0.469], ["Ga", 0.1667, 0.6667, 0.4277], ["Ga", 0.3333, 1.0, 0.4277], ["Ga", 0.1667, 0.1667, 0.4277], ["Ga", 0.3333, 0.5, 0.4277], ["Ga", 0.5, 0.8333, 0.4277], ["Ga", 0.5, 0.3333, 0.4277], ["Ga", 0.6667, 0.6667, 0.4277], ["Ga", 0.8333, 1.0, 0.4277], ["Ga", 0.6667, 0.1667, 0.4277], ["Ga", 0.8333, 0.5, 0.4277], ["Ga", 0.0, 0.8333, 0.4277], ["Ga", 1.0, 0.3333, 0.4277], ["N", 0.0, 0.5, 0.4142], ["N", 0.1667, 0.8333, 0.4142], ["N", 0.0, 0.0, 0.4142], ["N", 0.1667, 0.3333, 0.4142], ["N", 0.3333, 0.6667, 0.4142], ["N", 0.3333, 0.1667, 0.4142], ["N", 0.5, 0.5, 0.4142], ["N", 0.6667, 0.8333, 0.4142], ["N", 0.5, 0.0, 0.4142], ["N", 0.6667, 0.3333, 0.4142], ["N", 0.8333, 0.6667, 0.4142], ["N", 0.8333, 0.1667, 0.4142], ["Ga", 0.0, 0.5, 0.3729], ["Ga", 0.1667, 0.8333, 0.3729], ["Ga", 0.0, 0.0, 0.3729], ["Ga", 0.1667, 0.3333, 0.3729], ["Ga", 0.3333, 0.6667, 0.3729], ["Ga", 0.3333, 0.1667, 0.3729], ["Ga", 0.5, 0.5, 0.3729], ["Ga", 0.6667, 0.8333, 0.3729], ["Ga", 0.5, 0.0, 0.3729], ["Ga", 0.6667, 0.3333, 0.3729], ["Ga", 0.8333, 0.6667, 0.3729], ["Ga", 0.8333, 0.1667, 0.3729], ["N", 0.1667, 0.6667, 0.3594], ["N", 0.3333, 1.0, 0.3594], ["N", 0.1667, 0.1667, 0.3594], ["N", 0.3333, 0.5, 0.3594], ["N", 0.5, 0.8333, 0.3594], ["N", 0.5, 0.3333, 0.3594], ["N", 0.6667, 0.6667, 0.3594], ["N", 0.8333, 1.0, 0.3594], ["N", 0.6667, 0.1667, 0.3594], ["N", 0.8333, 0.5, 0.3594], ["N", 0.0, 0.8333, 0.3594], ["N", 1.0, 0.3333, 0.3594], ["H", 0.3333, 1.0, 0.3379], ["H", 0.1667, 0.1667, 0.3379], ["H", 0.3333, 0.5, 0.3379], ["H", 0.5, 0.8333, 0.3379], ["H", 0.6667, 0.6667, 0.3379], ["H", 0.6667, 0.1667, 0.3379], ["H", 0.8333, 0.5, 0.3379], ["H", 0.0, 0.8333, 0.3379], ["H", 1.0, 0.3333, 0.3379], ["Ga", 0.9963, 0.4984, 0.9992], ["Ga", 0.1595, 0.8297, 0.0023], ["Ga", 0.0015, 0.9953, 0.9992], ["Ga", 0.1584, 0.3265, 0.9987], ["Ga", 0.3262, 0.6588, 0.0023], ["Ga", 0.3317, 0.17, 0.9998], ["Ga", 0.4961, 0.5007, 0.9984], ["Ga", 0.6678, 0.8356, 0.9988], ["Ga", 0.4956, 0.9988, 0.0026], ["Ga", 0.6626, 0.3347, 0.0], ["Ga", 0.8302, 0.6638, 0.9996], ["Ga", 0.8281, 0.1673, 0.0], ["N", 0.1623, 0.6636, 0.0145], ["N", 0.3287, 0.0002, 0.0138], ["N", 0.1628, 0.1642, 0.0134], ["N", 0.3282, 0.493, 0.0132], ["N", 0.4976, 0.8303, 0.0131], ["N", 0.4996, 0.3379, 0.0136], ["N", 0.6633, 0.6663, 0.0126], ["N", 0.8347, 0.0016, 0.0125], ["N", 0.6614, 0.1671, 0.0139], ["N", 0.8295, 0.4984, 0.0136], ["N", 0.9936, 0.8285, 0.0143], ["N", 0.9957, 0.3318, 0.0132], ["Ga", 0.1654, 0.6657, 0.0552], ["Ga", 0.3325, 0.0007, 0.055], ["Ga", 0.166, 0.1665, 0.0544], ["Ga", 0.3328, 0.498, 0.0545], ["Ga", 0.5004, 0.8327, 0.0548], ["Ga", 0.5004, 0.3346, 0.0545], ["Ga", 0.6661, 0.6662, 0.0541], ["Ga", 0.8341, 0.0004, 0.0541], ["Ga", 0.6667, 0.1677, 0.055], ["Ga", 0.833, 0.5, 0.0545], ["Ga", 0.9985, 0.8327, 0.0551], ["Ga", 0.9999, 0.3335, 0.0543], ["N", 0.0, 0.5, 0.0683], ["N", 0.1667, 0.8333, 0.0683], ["N", 0.0, 0.0, 0.0683], ["N", 0.1667, 0.3333, 0.0683], ["N", 0.3333, 0.6667, 0.0683], ["N", 0.3333, 0.1667, 0.0683], ["N", 0.5, 0.5, 0.0683], ["N", 0.6667, 0.8333, 0.0683], ["N", 0.5, 0.0, 0.0683], ["N", 0.6667, 0.3333, 0.0683], ["N", 0.8333, 0.6667, 0.0683], ["N", 0.8333, 0.1667, 0.0683], ["Ga", 0.0, 0.5, 0.1096], ["Ga", 0.1667, 0.8333, 0.1096], ["Ga", 0.0, 0.0, 0.1096], ["Ga", 0.1667, 0.3333, 0.1096], ["Ga", 0.3333, 0.6667, 0.1096], ["Ga", 0.3333, 0.1667, 0.1096], ["Ga", 0.5, 0.5, 0.1096], ["Ga", 0.6667, 0.8333, 0.1096], ["Ga", 0.5, 0.0, 0.1096], ["Ga", 0.6667, 0.3333, 0.1096], ["Ga", 0.8333, 0.6667, 0.1096], ["Ga", 0.8333, 0.1667, 0.1096], ["N", 0.1667, 0.6667, 0.1231], ["N", 0.3333, 1.0, 0.1231], ["N", 0.1667, 0.1667, 0.1231], ["N", 0.3333, 0.5, 0.1231], ["N", 0.5, 0.8333, 0.1231], ["N", 0.5, 0.3333, 0.1231], ["N", 0.6667, 0.6667, 0.1231], ["N", 0.8333, 1.0, 0.1231], ["N", 0.6667, 0.1667, 0.1231], ["N", 0.8333, 0.5, 0.1231], ["N", 0.0, 0.8333, 0.1231], ["N", 1.0, 0.3333, 0.1231], ["Ga", 0.1667, 0.6667, 0.1644], ["Ga", 0.3333, 1.0, 0.1644], ["Ga", 0.1667, 0.1667, 0.1644], ["Ga", 0.3333, 0.5, 0.1644], ["Ga", 0.5, 0.8333, 0.1644], ["Ga", 0.5, 0.3333, 0.1644], ["Ga", 0.6667, 0.6667, 0.1644], ["Ga", 0.8333, 1.0, 0.1644], ["Ga", 0.6667, 0.1667, 0.1644], ["Ga", 0.8333, 0.5, 0.1644], ["Ga", 0.0, 0.8333, 0.1644], ["Ga", 1.0, 0.3333, 0.1644], ["N", 0.0, 0.5, 0.178], ["N", 0.1667, 0.8333, 0.178], ["N", 0.0, 0.0, 0.178], ["N", 0.1667, 0.3333, 0.178], ["N", 0.3333, 0.6667, 0.178], ["N", 0.3333, 0.1667, 0.178], ["N", 0.5, 0.5, 0.178], ["N", 0.6667, 0.8333, 0.178], ["N", 0.5, 0.0, 0.178], ["N", 0.6667, 0.3333, 0.178], ["N", 0.8333, 0.6667, 0.178], ["N", 0.8333, 0.1667, 0.178], ["Ga", 0.0, 0.5, 0.2193], ["Ga", 0.1667, 0.8333, 0.2193], ["Ga", 0.0, 0.0, 0.2193], ["Ga", 0.1667, 0.3333, 0.2193], ["Ga", 0.3333, 0.6667, 0.2193], ["Ga", 0.3333, 0.1667, 0.2193], ["Ga", 0.5, 0.5, 0.2193], ["Ga", 0.6667, 0.8333, 0.2193], ["Ga", 0.5, 0.0, 0.2193], ["Ga", 0.6667, 0.3333, 0.2193], ["Ga", 0.8333, 0.6667, 0.2193], ["Ga", 0.8333, 0.1667, 0.2193], ["N", 0.1667, 0.6667, 0.2328], ["N", 0.3333, 1.0, 0.2328], ["N", 0.1667, 0.1667, 0.2328], ["N", 0.3333, 0.5, 0.2328], ["N", 0.5, 0.8333, 0.2328], ["N", 0.5, 0.3333, 0.2328], ["N", 0.6667, 0.6667, 0.2328], ["N", 0.8333, 1.0, 0.2328], ["N", 0.6667, 0.1667, 0.2328], ["N", 0.8333, 0.5, 0.2328], ["N", 0.0, 0.8333, 0.2328], ["N", 1.0, 0.3333, 0.2328], ["H", 0.3333, 1.0, 0.2543], ["H", 0.1667, 0.1667, 0.2543], ["H", 0.3333, 0.5, 0.2543], ["H", 0.5, 0.8333, 0.2543], ["H", 0.6667, 0.6667, 0.2543], ["H", 0.6667, 0.1667, 0.2543], ["H", 0.8333, 0.5, 0.2543], ["H", 0.0, 0.8333, 0.2543], ["H", 1.0, 0.3333, 0.2543], ["Hf", 0.667, 0.6613, 0.6509], ["O", 0.7911, 0.1529, 0.9618], ["Hf", 0.4733, 0.3295, 0.9332], ["O", 0.6617, 0.033, 0.9094], ["Hf", 0.5221, 0.8627, 0.6554], ["O", 0.3031, 0.2287, 0.7558], ["O", 0.0721, 0.2529, 0.7342], ["Hf", 0.4294, 0.441, 0.7635], ["O", 0.1419, 0.3236, 0.9599], ["O", 0.6342, 0.2024, 0.6787], ["O", 0.0265, 0.0348, 0.6319], ["O", 0.5172, 0.1293, 0.7328], ["Pr", 0.756, 0.6684, 0.8687], ["Hf", 0.5317, 0.8453, 0.8829], ["Pr", 0.7015, 0.7052, 0.7204], ["Hf", 0.7974, 0.0166, 0.8206], ["Hf", 0.5453, 0.3449, 0.834], ["O", 0.9392, 0.163, 0.8895], ["Hf", 0.3065, 0.0341, 0.8846], ["O", 0.3719, 0.7988, 0.7529], ["O", 0.9613, 0.2457, 0.6766], ["O", 0.617, 0.7328, 0.8981], ["O", 0.4937, 0.5188, 0.9577], ["O", 0.8425, 0.6649, 0.6315], ["O", 0.6876, 0.8385, 0.9601], ["O", 0.0973, 0.5825, 0.7343], ["O", 0.5427, 0.4711, 0.7302], ["O", 0.1555, 0.8182, 0.9635], ["O", 0.4328, 0.9598, 0.8683], ["O", 0.9111, 0.6925, 0.7101], ["O", 0.2342, 0.8641, 0.9137], ["O", 0.572, 0.6642, 0.7648], ["Hf", 0.0123, 0.3705, 0.7115], ["O", 0.7549, 0.4946, 0.8268], ["Hf", 0.8952, 0.4212, 0.8236], ["O", 0.4973, 0.5201, 0.6294], ["O", 0.2044, 0.8655, 0.7254], ["O", 0.8185, 0.2446, 0.7243], ["Hf", 0.43, 0.5814, 0.8326], ["O", 0.3544, 0.2101, 0.9629], ["Hf", 0.7338, 0.6936, 0.7973], ["O", 0.8236, 0.382, 0.6221], ["O", 0.476, 0.1631, 0.9148], ["Hf", 0.6783, 0.6878, 0.9355], ["O", 0.5079, 0.9904, 0.6296], ["O", 0.0607, 0.9572, 0.7511], ["O", 0.6469, 0.7431, 0.8338], ["O", 0.8219, 0.6527, 0.9601], ["O", 0.2807, 0.1286, 0.6961], ["O", 0.681, 0.8421, 0.6302], ["Pr", 0.1676, 0.2589, 0.8716], ["Hf", 0.6415, 0.0757, 0.7136], ["O", 0.972, 0.4953, 0.9615], ["Hf", 0.3265, 0.5127, 0.6593], ["O", 0.3364, 0.361, 0.9123], ["O", 0.8257, 0.6779, 0.7631], ["O", 0.3313, 0.1532, 0.6319], ["Hf", 0.141, 0.12, 0.7253], ["Hf", 0.8416, 0.4995, 0.9348], ["O", 0.9431, 0.3867, 0.8613], ["O", 0.6892, 0.5369, 0.6782], ["O", 0.302, 0.6423, 0.9632], ["O", 0.2096, 0.5334, 0.6892], ["Hf", 0.9141, 0.6249, 0.6719], ["Hf", 0.0998, 0.8101, 0.8232], ["O", 0.2479, 0.3954, 0.8298], ["O", 0.7659, 0.8893, 0.7876], ["O", 0.498, 0.1993, 0.8038], ["Hf", 0.3248, 0.82, 0.9453], ["O", 0.1949, 0.3424, 0.633], ["Hf", 0.0543, 0.8649, 0.9296], ["O", 0.3875, 0.7514, 0.9133], ["Hf", 0.8789, 0.0194, 0.6609], ["Hf", 0.2375, 0.7358, 0.7024], ["O", 0.0522, 0.6234, 0.8355], ["Hf", 0.636, 0.1522, 0.938], ["Pr", 0.3418, 0.0239, 0.7645], ["O", 0.4312, 0.8741, 0.6905], ["O", 0.6645, 0.5073, 0.916], ["Pr", 0.5135, 0.3012, 0.6986], ["O", 0.5259, 0.4799, 0.802], ["O", 0.3566, 0.682, 0.6326], ["O", 0.8057, 0.8242, 0.6761], ["O", 0.5255, 0.4904, 0.8574], ["O", 0.6538, 0.3317, 0.9598], ["O", 0.9051, 0.7812, 0.8231], ["O", 0.0162, 0.9758, 0.9608], ["Hf", 0.553, 0.8341, 0.7711], ["O", 0.651, 0.9186, 0.7346], ["O", 0.3824, 0.6852, 0.8599], ["Pr", 0.8956, 0.056, 0.9327], ["O", 0.0392, 0.0721, 0.6872], ["O", 0.7021, 0.0138, 0.6758], ["O", 0.5163, 0.6744, 0.675], ["O", 0.8636, 0.8259, 0.9147], ["O", 0.1199, 0.7315, 0.6707], ["O", 0.1503, 0.8714, 0.8624], ["Pr", 0.1535, 0.6447, 0.8803], ["Hf", 0.5054, 0.0499, 0.8287], ["O", 0.1639, 0.4607, 0.9028], ["O", 0.3875, 0.6813, 0.8002], ["O", 0.9991, 0.1025, 0.8286], ["O", 0.4839, 0.9895, 0.9626], ["O", 0.8514, 0.2179, 0.8112], ["O", 0.9718, 0.6535, 0.9094], ["O", 0.3478, 0.363, 0.6768], ["O", 0.3098, 0.9423, 0.8134], ["O", 0.6514, 0.2397, 0.8503], ["O", 0.9099, 0.4491, 0.6801], ["Hf", 0.8068, 0.2635, 0.6576], ["O", 0.782, 0.3138, 0.9125], ["Hf", 0.7901, 0.2064, 0.878], ["Hf", 0.2174, 0.6241, 0.7733], ["Hf", 0.0207, 0.7566, 0.7459], ["O", 0.2686, 0.4725, 0.7636], ["O", 0.3643, 0.1929, 0.8575], ["O", 0.1449, 0.0432, 0.9056], ["Pr", 0.0837, 0.2771, 0.7919], ["Hf", 0.2721, 0.474, 0.9354], ["O", 0.0453, 0.4652, 0.7935], ["Hf", 0.212, 0.1766, 0.6587], ["O", 0.5927, 0.9831, 0.8007], ["O", 0.1205, 0.7483, 0.7815], ["O", 0.6869, 0.0091, 0.8554], ["O", 0.837, 0.1386, 0.6295]]}, "definitions": "The barrier for holes is the channel's valence edge less the insulator's, and that for electrons is the insulator's conduction edge less the channel's. By our own rule, the glass's valence edge passes over one filled level for every 20 anions, which in oxides usually puts it 0.2 to 0.7 eV under the highest, and with nitrogen can put it further. Its conduction edge passes over up to as many empty levels that are spread over fewer than ten atoms.", "run_times": ["r²SCAN and HSE06 on the channel's crystal in our DFT code (4 atoms): 11 s on 16 vCPUs (Intel Xeon).", "melt, quench and vibrations of the glass with PET-MAD, 6 runs (87 atoms): 1,270 to 1,957 s each on 4 vCPUs (AMD EPYC).", "r²SCAN relaxation of the glass in our DFT code, 6 runs (87 atoms): 166 to 411 s each on 16 vCPUs (AMD EPYC, Intel Xeon).", "levels of the glass in our DFT code, once with HSE06 and twice with dielectric-dependent PBE0, 6 runs (87 atoms): 377 to 955 s each on 16 vCPUs (AMD EPYC, Intel Xeon).", "melt and quench of the insulator on the channel with PET-MAD, 10 runs (293 atoms): 583 to 1,650 s each on 16 vCPUs (AMD EPYC, Intel Xeon).", "r²SCAN relaxation of the stack in our DFT code, 10 runs (383 atoms): 547 to 2,046 s each on 16 vCPUs (AMD EPYC, Intel Xeon)."]}